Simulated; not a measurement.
{"formula": "C13H16N4OS", "space_group": "P-1", "property": "electric field gradients and quadrupole couplings", "method": {"name": "r²SCAN+rVV10", "program": "dft", "known_error": "In our tests on 74 crystals, 83 quadrupole couplings of various elements lay typically 10% from the measured ones, and within 25% four times in five, though small ones can be far off."}, "notes": ["The gradients are for atoms at rest. Vzz is the tensor's principal value of largest size. A coupling is the size of eQVzz/h, for the isotope's tabulated quadrupole moment Q (Stone, IAEA, INDC(NDS)-0833, 2021). A site's number counts its element's sites in the structure's order.", "Our tests had no ²H, and no ¹⁴N in a molecule. Where water or a CH₃, NH₃ or NH₄ group turns, a measured coupling is an average, and can be far smaller.", "The remaining notes are on the crystal's structure and ground state.", "In a crystal of molecules, the gap in r²SCAN+rVV10 was typically 35 to 45% narrower than by G₀W₀ in our tests."], "caution": "Some of these results are doubtful; see the notes after them.", "values": {"sites": {"C1": {"Vzz_1e21_V_per_m2": -1.64, "asymmetry": 0.1}, "C2": {"Vzz_1e21_V_per_m2": -1.09, "asymmetry": 0.94}, "C3": {"Vzz_1e21_V_per_m2": 3.59, "asymmetry": 0.09}, "C4": {"Vzz_1e21_V_per_m2": 2.49, "asymmetry": 0.04}, "C5": {"Vzz_1e21_V_per_m2": 4.33, "asymmetry": 0.29}, "C6": {"Vzz_1e21_V_per_m2": -3.49, "asymmetry": 0.27}, "C7": {"Vzz_1e21_V_per_m2": -2.57, "asymmetry": 0.17}, "C8": {"Vzz_1e21_V_per_m2": 3.11, "asymmetry": 0.3}, "C9": {"Vzz_1e21_V_per_m2": 2.26, "asymmetry": 0.32}, "C10": {"Vzz_1e21_V_per_m2": 1.25, "asymmetry": 0.21}, "C11": {"Vzz_1e21_V_per_m2": 1.15, "asymmetry": 0.6}, "C12": {"Vzz_1e21_V_per_m2": 0.92, "asymmetry": 0.7}, "C13": {"Vzz_1e21_V_per_m2": 0.53, "asymmetry": 0.19}, "H1": {"Vzz_1e21_V_per_m2": 2.67, "asymmetry": 0.05, "isotope": "2H", "quadrupole_coupling_size_MHz": 0.185, "highest_NQR_line_MHz": 0.141}, "H2": {"Vzz_1e21_V_per_m2": 2.75, "asymmetry": 0.22, "isotope": "2H", "quadrupole_coupling_size_MHz": 0.19, "highest_NQR_line_MHz": 0.153}, "H3": {"Vzz_1e21_V_per_m2": 2.86, "asymmetry": 0.04, "isotope": "2H", "quadrupole_coupling_size_MHz": 0.198, "highest_NQR_line_MHz": 0.15}, "H4": {"Vzz_1e21_V_per_m2": 2.85, "asymmetry": 0.07, "isotope": "2H", "quadrupole_coupling_size_MHz": 0.197, "highest_NQR_line_MHz": 0.151}, "H5": {"Vzz_1e21_V_per_m2": 2.5, "asymmetry": 0.24, "isotope": "2H", "quadrupole_coupling_size_MHz": 0.172, "highest_NQR_line_MHz": 0.14}, "H6": {"Vzz_1e21_V_per_m2": 2.75, "asymmetry": 0.03, "isotope": "2H", "quadrupole_coupling_size_MHz": 0.19, "highest_NQR_line_MHz": 0.144}, "H7": {"Vzz_1e21_V_per_m2": 2.66, "asymmetry": 0.04, "isotope": "2H", "quadrupole_coupling_size_MHz": 0.184, "highest_NQR_line_MHz": 0.14}, "H8": {"Vzz_1e21_V_per_m2": 2.98, "asymmetry": 0.07, "isotope": "2H", "quadrupole_coupling_size_MHz": 0.206, "highest_NQR_line_MHz": 0.158}, "H9": {"Vzz_1e21_V_per_m2": 2.74, "asymmetry": 0.02, "isotope": "2H", "quadrupole_coupling_size_MHz": 0.189, "highest_NQR_line_MHz": 0.143}, "H10": {"Vzz_1e21_V_per_m2": 2.79, "asymmetry": 0.01, "isotope": "2H", "quadrupole_coupling_size_MHz": 0.193, "highest_NQR_line_MHz": 0.145}, "H11": {"Vzz_1e21_V_per_m2": 2.83, "asymmetry": 0.08, "isotope": "2H", "quadrupole_coupling_size_MHz": 0.195, "highest_NQR_line_MHz": 0.15}, "H12": {"Vzz_1e21_V_per_m2": 2.85, "asymmetry": 0.02, "isotope": "2H", "quadrupole_coupling_size_MHz": 0.197, "highest_NQR_line_MHz": 0.149}, "H13": {"Vzz_1e21_V_per_m2": 2.76, "asymmetry": 0.04, "isotope": "2H", "quadrupole_coupling_size_MHz": 0.19, "highest_NQR_line_MHz": 0.145}, "H14": {"Vzz_1e21_V_per_m2": 2.77, "asymmetry": 0.03, "isotope": "2H", "quadrupole_coupling_size_MHz": 0.192, "highest_NQR_line_MHz": 0.145}, "H15": {"Vzz_1e21_V_per_m2": 2.76, "asymmetry": 0.02, "isotope": "2H", "quadrupole_coupling_size_MHz": 0.191, "highest_NQR_line_MHz": 0.144}, "H16": {"Vzz_1e21_V_per_m2": 2.78, "asymmetry": 0.02, "isotope": "2H", "quadrupole_coupling_size_MHz": 0.192, "highest_NQR_line_MHz": 0.145}, "O": {"Vzz_1e21_V_per_m2": 13.5, "asymmetry": 0.46, "isotope": "17O", "quadrupole_coupling_size_MHz": 8.37, "highest_NQR_line_MHz": 2.42}, "N1": {"Vzz_1e21_V_per_m2": 9.47, "asymmetry": 0.54, "Vzz_axis": "along c", "isotope": "14N", "quadrupole_coupling_size_MHz": 4.68, "highest_NQR_line_MHz": 4.14}, "N2": {"Vzz_1e21_V_per_m2": -8.3, "asymmetry": 0.53, "Vzz_axis": "at 88° to its shortest bond (to C)", "isotope": "14N", "quadrupole_coupling_size_MHz": 4.1, "highest_NQR_line_MHz": 3.62}, "N3": {"Vzz_1e21_V_per_m2": -7.06, "asymmetry": 0.84, "Vzz_axis": "at 88° to the line to its nearest atom, an H", "isotope": "14N", "quadrupole_coupling_size_MHz": 3.49, "highest_NQR_line_MHz": 3.35}, "N4": {"Vzz_1e21_V_per_m2": -8.46, "asymmetry": 0.91, "Vzz_axis": "at 35° to its shortest bond (to C)", "isotope": "14N", "quadrupole_coupling_size_MHz": 4.18, "highest_NQR_line_MHz": 4.09}, "S": {"Vzz_1e21_V_per_m2": 22.5, "asymmetry": 0.36, "isotope": "33S", "quadrupole_coupling_size_MHz": 37.7, "highest_NQR_line_MHz": 19.3}}}, "structure": {"cell": {"a": 5.072, "b": 9.552, "c": 13.758, "alpha": 89.93, "beta": 102.91, "gamma": 95.16}, "sites": [["C", "2i", 0.0182, 0.1641, 0.3839], ["C", "2i", 0.0459, 0.7628, 0.9362], ["C", "2i", 0.1064, 0.2483, 0.88], ["C", "2i", 0.1045, 0.8491, 0.1069], ["C", "2i", 0.12, 0.7769, 0.8402], ["C", "2i", 0.1684, 0.3352, 0.0488], ["C", "2i", 0.1516, 0.6262, 0.6252], ["C", "2i", 0.1783, 0.8531, 0.0164], ["C", "2i", 0.2411, 0.3398, 0.9565], ["C", "2i", 0.2236, 0.4878, 0.6658], ["C", "2i", 0.3539, 0.8778, 0.8301], ["C", "2i", 0.4328, 0.4251, 0.6191], ["C", "2i", 0.5118, 0.2874, 0.6674], ["H", "2i", 0.0374, 0.4159, 0.6535], ["H", "2i", 0.0974, 0.8736, 0.4794], ["H", "2i", 0.1664, 0.2517, 0.8091], ["H", "2i", 0.2057, 0.9211, 0.1673], ["H", "2i", 0.2369, 0.4005, 0.1823], ["H", "2i", 0.2961, 0.9855, 0.8298], ["H", "2i", 0.2969, 0.4995, 0.7467], ["H", "2i", 0.339, 0.9296, 0.0058], ["H", "2i", 0.3373, 0.2083, 0.6573], ["H", "2i", 0.3535, 0.4096, 0.539], ["H", "2i", 0.4064, 0.4141, 0.9464], ["H", "2i", 0.3357, 0.7559, 0.3654], ["H", "2i", 0.4213, 0.8605, 0.7618], ["H", "2i", 0.3881, 0.4991, 0.3728], ["H", "2i", 0.4041, 0.6975, 0.2525], ["H", "2i", 0.5241, 0.8683, 0.8934], ["O", "2i", 0.3105, 0.4228, 0.1216], ["N", "2i", 0.0272, 0.302, 0.2333], ["N", "2i", 0.0337, 0.7198, 0.6745], ["N", "2i", 0.0781, 0.8053, 0.5361], ["N", "2i", 0.1845, 0.6785, 0.5407], ["S", "2i", 0.1707, 0.0239, 0.3595]], "relaxed_in": "r²SCAN+rVV10", "starting_structure": "a measured one from the Crystallography Open Database"}, "ground_state": {"method": "r²SCAN+rVV10", "program": "dft", "energy_above_hull_meV_per_atom": 213, "magnetic_order": "none"}, "notes_on_the_results": {"notes": ["By Löwdin's projections, N1's p orbital along the axis of Vzz holds 0.99 electrons, and the two across it 1.42 each on average; N2's p orbital along the axis of Vzz holds 1.51 electrons, and the two across it 1.14 each on average; N4's p orbital along the axis of Vzz holds 1.53 electrons, and the two across it 1.12 each on average. These counts move charge from anions to cations, so they compare only between sites with like neighbours, and to about 0.03 electron. In our tests such counts followed large changes of a gradient, but not always those of about 10%.", "Where the asymmetry is near 1, Vzz's sign and axis say little.", "The remaining notes are on the crystal's structure and ground state.", "Its volume ends 8% smaller than in the measured structure from which it began. The calculation leaves out thermal and zero-point expansion."]}, "run_times": {"this_property": ["r²SCAN+rVV10 single point with electric field gradients (70 atoms, 64 k-points): 27 s on 16 vCPUs (AMD EPYC).", "r²SCAN+rVV10 single point (70 atoms, 64 k-points): 45 s on 16 vCPUs (AMD EPYC).", "Together these used 19 vCPU-minutes."]}}